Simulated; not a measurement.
{"formula": "C16H12FeO2Se", "space_group": "P-1", "property": "electric field gradients and quadrupole couplings", "method": {"name": "r²SCAN+rVV10", "program": "dft", "known_error": "In our tests on 74 crystals, 83 quadrupole couplings of various elements lay typically 10% from the measured ones, and within 25% four times in five, though small ones can be far off."}, "notes": ["The gradients are for atoms at rest. Vzz is the tensor's principal value of largest size. A coupling is the size of eQVzz/h, for the isotope's tabulated quadrupole moment Q (Stone, IAEA, INDC(NDS)-0833, 2021). A site's number counts its element's sites in the structure's order.", "Our tests had no ²H. Where water or a CH₃, NH₃ or NH₄ group turns, a measured coupling is an average, and can be far smaller."], "caution": "Some of these results are doubtful; see the notes after them.", "values": {"sites": {"Fe": {"Vzz_1e21_V_per_m2": 8.76, "asymmetry": 0.42}, "H1": {"Vzz_1e21_V_per_m2": 2.96, "asymmetry": 0.03, "isotope": "2H", "quadrupole_coupling_size_MHz": 0.205, "highest_NQR_line_MHz": 0.155}, "H2": {"Vzz_1e21_V_per_m2": 2.79, "asymmetry": 0.02, "isotope": "2H", "quadrupole_coupling_size_MHz": 0.193, "highest_NQR_line_MHz": 0.146}, "H3": {"Vzz_1e21_V_per_m2": 2.8, "asymmetry": 0.04, "isotope": "2H", "quadrupole_coupling_size_MHz": 0.194, "highest_NQR_line_MHz": 0.147}, "H4": {"Vzz_1e21_V_per_m2": 2.88, "asymmetry": 0.05, "isotope": "2H", "quadrupole_coupling_size_MHz": 0.199, "highest_NQR_line_MHz": 0.151}, "H5": {"Vzz_1e21_V_per_m2": 2.89, "asymmetry": 0.07, "isotope": "2H", "quadrupole_coupling_size_MHz": 0.2, "highest_NQR_line_MHz": 0.153}, "H6": {"Vzz_1e21_V_per_m2": 2.87, "asymmetry": 0.07, "isotope": "2H", "quadrupole_coupling_size_MHz": 0.198, "highest_NQR_line_MHz": 0.152}, "H7": {"Vzz_1e21_V_per_m2": 2.8, "asymmetry": 0.04, "isotope": "2H", "quadrupole_coupling_size_MHz": 0.194, "highest_NQR_line_MHz": 0.147}, "H8": {"Vzz_1e21_V_per_m2": 2.87, "asymmetry": 0.02, "isotope": "2H", "quadrupole_coupling_size_MHz": 0.198, "highest_NQR_line_MHz": 0.15}, "H9": {"Vzz_1e21_V_per_m2": 2.98, "asymmetry": 0.05, "isotope": "2H", "quadrupole_coupling_size_MHz": 0.206, "highest_NQR_line_MHz": 0.157}, "H10": {"Vzz_1e21_V_per_m2": 2.89, "asymmetry": 0.07, "isotope": "2H", "quadrupole_coupling_size_MHz": 0.2, "highest_NQR_line_MHz": 0.153}, "H11": {"Vzz_1e21_V_per_m2": 2.89, "asymmetry": 0.03, "isotope": "2H", "quadrupole_coupling_size_MHz": 0.2, "highest_NQR_line_MHz": 0.151}, "H12": {"Vzz_1e21_V_per_m2": 2.85, "asymmetry": 0.07, "isotope": "2H", "quadrupole_coupling_size_MHz": 0.197, "highest_NQR_line_MHz": 0.151}, "C1": {"Vzz_1e21_V_per_m2": -1.3, "asymmetry": 0.3}, "C2": {"Vzz_1e21_V_per_m2": -6.51, "asymmetry": 0.14}, "C3": {"Vzz_1e21_V_per_m2": 1.91, "asymmetry": 0.99}, "C4": {"Vzz_1e21_V_per_m2": 2.7, "asymmetry": 0.24}, "C5": {"Vzz_1e21_V_per_m2": 0.64, "asymmetry": 0.61}, "C6": {"Vzz_1e21_V_per_m2": 2.72, "asymmetry": 0.3}, "C7": {"Vzz_1e21_V_per_m2": -6.54, "asymmetry": 0.11}, "C8": {"Vzz_1e21_V_per_m2": 2.59, "asymmetry": 0.29}, "C9": {"Vzz_1e21_V_per_m2": 1.88, "asymmetry": 1.0}, "C10": {"Vzz_1e21_V_per_m2": 3.31, "asymmetry": 0.27}, "C11": {"Vzz_1e21_V_per_m2": 2.8, "asymmetry": 0.18}, "C12": {"Vzz_1e21_V_per_m2": 3.01, "asymmetry": 0.28}, "C13": {"Vzz_1e21_V_per_m2": 3.34, "asymmetry": 0.32}, "C14": {"Vzz_1e21_V_per_m2": 2.79, "asymmetry": 0.13}, "C15": {"Vzz_1e21_V_per_m2": 2.39, "asymmetry": 0.3}, "C16": {"Vzz_1e21_V_per_m2": 2.87, "asymmetry": 0.22}, "O1": {"Vzz_1e21_V_per_m2": 1.45, "asymmetry": 0.17, "Vzz_axis": "at 89° to its shortest bond (to C)", "isotope": "17O", "quadrupole_coupling_size_MHz": 0.895, "highest_NQR_line_MHz": 0.267}, "O2": {"Vzz_1e21_V_per_m2": 1.25, "asymmetry": 0.15, "Vzz_axis": "at 85° to its shortest bond (to C)", "isotope": "17O", "quadrupole_coupling_size_MHz": 0.774, "highest_NQR_line_MHz": 0.231}, "Se": {"Vzz_1e21_V_per_m2": -49.3, "asymmetry": 0.82}}}, "structure": {"cell": {"a": 6.418, "b": 8.739, "c": 12.94, "alpha": 105.72, "beta": 96.29, "gamma": 96.79}, "sites": [["Fe", "2i", 0.1962, 0.1492, 0.3442], ["H", "2i", 0.0144, 0.3585, 0.509], ["H", "2i", 0.0735, 0.1597, 0.0433], ["H", "2i", 0.0686, 0.2702, 0.948], ["H", "2i", 0.087, 0.4505, 0.3291], ["H", "2i", 0.1192, 0.6508, 0.8467], ["H", "2i", 0.188, 0.5315, 0.0957], ["H", "2i", 0.2229, 0.113, 0.9358], ["H", "2i", 0.3495, 0.2369, 0.5723], ["H", "2i", 0.3682, 0.7529, 0.5659], ["H", "2i", 0.4265, 0.8428, 0.957], ["H", "2i", 0.4677, 0.3789, 0.2836], ["H", "2i", 0.5072, 0.2764, 0.7918], ["C", "2i", 0.0278, 0.7622, 0.3129], ["C", "2i", 0.0748, 0.9123, 0.6988], ["C", "2i", 0.1158, 0.3379, 0.7458], ["C", "2i", 0.1547, 0.3499, 0.4702], ["C", "2i", 0.1711, 0.2122, 0.9934], ["C", "2i", 0.1919, 0.3959, 0.3745], ["C", "2i", 0.2643, 0.0431, 0.2211], ["C", "2i", 0.2717, 0.6112, 0.8582], ["C", "2i", 0.2906, 0.4495, 0.8103], ["C", "2i", 0.3331, 0.286, 0.5043], ["C", "2i", 0.3391, 0.4902, 0.109], ["C", "2i", 0.3574, 0.3293, 0.0617], ["C", "2i", 0.3947, 0.3604, 0.3514], ["C", "2i", 0.4451, 0.7191, 0.9203], ["C", "2i", 0.4816, 0.2906, 0.4307], ["C", "2i", 0.4895, 0.4007, 0.8278], ["O", "2i", 0.2541, 0.9495, 0.7278], ["O", "2i", 0.3057, 0.9701, 0.1399], ["Se", "2i", 0.233, 0.9138, 0.4038]], "relaxed_in": "r²SCAN+rVV10", "starting_structure": "a measured one from the Crystallography Open Database"}, "ground_state": {"method": "r²SCAN+rVV10", "program": "dft", "energy_above_hull_meV_per_atom": 271, "magnetic_order": "none"}, "notes_on_the_results": {"notes": ["By Löwdin's projections, O1's p orbital along the axis of Vzz holds 1.48 electrons, and the two across it 1.54 each on average; O2's p orbital along the axis of Vzz holds 1.48 electrons, and the two across it 1.54 each on average. These counts move charge from anions to cations, so they compare only between sites with like neighbours, and to about 0.03 electron. In our tests an imbalance of under 0.2 electron followed the gradient poorly.", "Where the asymmetry is near 1, Vzz's sign and axis say little.", "The remaining notes are on the crystal's structure and ground state.", "Its volume ends 8% smaller than in the measured structure from which it began. The calculation leaves out thermal and zero-point expansion.", "In our tests on crystals of molecules, so narrow a gap in r²SCAN+rVV10 was typically 40 to 50% narrower than HSE06's."]}, "run_times": {"this_property": ["r²SCAN+rVV10 single point with electric field gradients (64 atoms, 72 k-points): 36 s on 16 vCPUs (AMD EPYC).", "r²SCAN+rVV10 single point (64 atoms, 72 k-points): 72 s on 16 vCPUs (AMD EPYC).", "Together these used 29 vCPU-minutes."]}}